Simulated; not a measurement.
{"formula": "MnScInSe3", "space_group": "P2_1/m", "property": "altermagnetism and spin splitting", "method": {"name": "r²SCAN+rVV10", "program": "dft", "known_error": "Its classing of a given order agreed with a second analysis for all 137 antiferromagnets in our tests, so it is as sure as the calculated order and structure."}, "notes": ["In the calculated order, spins are opposed in all of the Mn–Mn pairs at 2.94 Å and in none at 3.92 Å. The real crystal's pattern can be another.", "The remaining notes are on the crystal's structure and ground state.", "Without a U, the gap in r²SCAN+rVV10 of a compound with moments on an open d shell can be several times too narrow.", "r²SCAN+rVV10 can choose the wrong magnetic order, or give one to a crystal that really has none."], "values": {"is_altermagnet": false, "largest_spin_moment_within_a_sphere_μB": 4.06}, "structure": {"cell": {"a": 7.825, "b": 3.919, "c": 10.546, "beta": 109.54}, "sites": [["Mn", "2e", 0.0531, 0.25, 0.1101], ["Sc", "2e", 0.6887, 0.25, 0.6356], ["In", "2e", 0.2831, 0.25, 0.7858], ["Se", "2e", 0.0671, 0.25, 0.3483], ["Se", "2e", 0.5586, 0.25, 0.3695], ["Se", "2e", 0.7597, 0.25, 0.9193]], "relaxed_in": "r²SCAN+rVV10", "starting_structure": "a calculated one from the Open Quantum Materials Database"}, "ground_state": {"method": "r²SCAN+rVV10", "program": "dft", "energy_above_hull_meV_per_atom": 71, "magnetic_order": "antiferromagnetic"}, "notes_on_the_results": {"notes": ["It isn't an altermagnet, since an inversion takes one spin's atoms to the other's, which makes the two spins' bands the same at every k-point. None of the orders that were searched is one."]}}